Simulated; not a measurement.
{"formula": "Mn2VCl6", "space_group": "C2/m", "property": "relaxed structure and formation energy", "method": {"name": "r²SCAN+U+rVV10 (U = 1.7 eV on Mn and 1 eV on V)", "program": "dft", "known_error": "On oxides and halides with a U in our tests, it missed measured formation enthalpies by 0.03 eV per atom and volumes by 2% on average. Its competing phases and elements may have used any of our builds. Put on one zero, their energies agreed within 0.13 meV per atom in nine of ten, but about one magnetic run in fifty ended in another state."}, "notes": ["A learned potential took the relaxation's first steps, and DFT finished it. No distortion of lower symmetry was looked for, except any that an order of spins or orbitals brings, so the crystal may be unstable against one.", "The hull is built from a list of measured and predicted phases of these elements, in the same method. Most of those were relaxed by a learned potential and then loosely by DFT, which in a few left the potential's cell as it was.", "The energies of the metals with a U, and of O₂, F₂ and Cl₂, each have a shift that is fitted to measured formation enthalpies.", "A label such as Cl1 counts that element's sites, in the structure's order.", "The formation energy is relative to Mn's fitted energy, V's fitted energy and Cl₂'s fitted energy.", "Our list of phases has no other structure of this formula, so none was compared.", "Its gap is called direct or indirect in the zone of the magnetic cell, which is twice as large as the crystal's primitive cell and folds its bands.", "In our tests on five chlorides and bromides, the gap in r²SCAN with a U was up to 1.5 eV too narrow.", "r²SCAN+U+rVV10 can choose the wrong magnetic order, or give one to a crystal that really has none."], "caution": "Some of these results are doubtful; see the notes after them.", "values": {"formation_energy_eV_per_atom": -1.631, "energy_above_hull_meV_per_atom": 0, "band_gap_eV": 2.83, "gap_is_direct": false, "least_direct_gap_eV": 2.84, "density_g_per_cm3": 3.07, "volume_Å3_per_atom": 22.43, "magnetic_order": "antiferromagnetic", "kind_of_order_is_decided_in_this_method": false, "net_moment_μB_per_formula_unit": 0.0, "dimensions_of_bonding": 2, "is_polar": false, "nearest_neighbours_Å": {"V–Cl": 2.5, "Mn–Cl": 2.53}, "neighbours": {"Mn": "6 Cl (1 at 2.53, 4 at 2.54 and 1 at 2.55 Å) [MnCl₆ octahedron, angles 87 to 93°]", "V": "6 Cl at 2.50 Å [VCl₆ octahedron, angles 86 to 94°]", "Cl1": "1 V at 2.50 Å and 2 Mn at 2.54 Å", "Cl2": "3 Mn (2 at 2.54 and 1 at 2.55 Å)", "Cl3": "2 V at 2.50 Å and 1 Mn at 2.53 Å"}, "shortest_distances_of_other_pairs_Å": {"Mn–V": 3.63, "Mn–Mn": 3.67, "V–V": 3.67}, "lowest_mixture_of_other_formulas": [{"formula": "MnCl2", "space_group": "R-3m", "share_of_atoms": 0.667, "formation_energy_eV_per_atom": -1.635, "structure_is_from": "the Materials Project"}, {"formula": "VCl2", "space_group": "P-3m1", "share_of_atoms": 0.333, "formation_energy_eV_per_atom": -1.623, "structure_is_from": "the Materials Project"}], "energy_above_that_mixture_meV_per_atom": 0}, "structure": {"cell": {"a": 15.672, "b": 3.668, "c": 7.181, "beta": 101.99}, "sites": [["Mn", "4i", 0.3345, 0, 0.67], ["V", "2a", 0, 0, 0], ["Cl", "4i", 0.1628, 0, 0.0848], ["Cl", "4i", 0.1684, 0, 0.5759], ["Cl", "4i", 0.4997, 0, 0.7624]], "relaxed_in": "r²SCAN+U+rVV10 (U = 1.7 eV on Mn and 1 eV on V)", "before_relaxation": {"source": "a calculated one from the Alexandria database", "space_group": "C2/m", "cell": {"a": 16.631, "b": 3.691, "c": 7.689, "beta": 106.55}, "sites": [["Mn", "4i", 0.334, 0, 0.6676], ["V", "2a", 0, 0, 0], ["Cl", "4i", 0.1567, 0, 0.0993], ["Cl", "4i", 0.1738, 0, 0.5658], ["Cl", "4i", 0.4935, 0, 0.7766]]}}, "notes_on_the_results": {"notes": ["Through its 6 Cl, Mn shares edges with 4 Mn and 2 V. Through its 6 Cl, V shares edges with 4 Mn and 2 V.", "The strongest bonds, judged by their lengths, form layers, and the shortest contact between those is Cl–Cl at 3.67 Å.", "The magnetic order is undecided, since the lowest states are too close to rank with confidence.", "The gap depends on the order: in r²SCAN+U+rVV10 and on the same k-points, another state, with a net moment of 7.0 μB per formula unit, has a gap that is 0.09 eV narrower.", "Occupations of the d shells' natural orbitals, out of 1 for each spin, with U = 1.7 eV on Mn and 1 eV on V: Mn, majority 1.00 × 5 and minority 0.10 × 2, 0.02 × 3; V, majority 0.99 × 2, 0.98, 0.17, 0.16 and minority 0.13 × 2, 0.03 × 3."]}, "run_times": {"relaxation_and_ground_state": ["The learned potential PET-OMat, first guess at the structure, which DFT may not use (9 atoms): 15 s on 4 vCPUs (Intel Xeon).", "r²SCAN+U+rVV10 single point, 4 runs (9 atoms, spin-polarised): from 9 s (48 k-points, light settings) to 19 s (60 k-points) on 4 vCPUs (Intel Xeon), summing to 57 s.", "r²SCAN+U+rVV10 single point, 16 runs (spin-polarised, light settings): from 5 s (9 atoms, 135 k-points) to 16 s (18 atoms, 24 k-points) on 16 vCPUs, summing to 2.3 min.", "r²SCAN+U+rVV10 relaxation, 8 runs (spin-polarised): from 7 s (9 atoms, 48 k-points, 2 steps) to 22 s (18 atoms, 96 k-points, 2 steps) on 16 vCPUs, summing to 1.8 min.", "r²SCAN+U+rVV10 single point with band energies, 2 runs (18 atoms, 96 k-points, spin-polarised): 20 s (bands at 11 k-points) and 31 s (bands at 62 k-points) on 16 vCPUs (Intel Xeon).", "Together these used 84 vCPU-minutes."]}}